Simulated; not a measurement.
{"formula": "PbTe", "space_group": "Fm-3m", "property": "point defect", "of": {"defect": "F on Te's site"}, "method": {"name": "HSE06 supercell at one k-point, with the atoms held where r²SCAN+rVV10 left them after a search in PBEsol, and corrected for its size", "program": "VASP 6.6.1, with our DFT code for the band gap and the permittivities, our DFT code for the step to the valence-band top, and pydefect 0.10.1 for the correction", "known_error": "Twenty donors' levels were 0.13 eV from measured ones on average, but the eight deeper than 0.1 eV were 0.3 off and the worst 1.2. Any check of this hybrid's levels against measurement, here or in the notes, used r²SCAN's step from the supercell's highest filled level to the valence-band top. None was repeated with the hybrid's own step, which is used here. That step is calculated in our DFT code, and is taken to be the same in VASP."}, "notes": ["Charges from +1 to −1 were calculated, in a supercell of 54 atoms whose images lie 13.8 Å apart. There, at one mean-value k-point, away from Γ, VASP relaxed ten defect structures with PBEsol, and then, with r²SCAN+rVV10, the best at each charge that the defect held. A relaxation stops, often at its first step in the second functional, once it is predicted to gain under 4 meV more in the first or 8 meV in the second, and that gain is counted. One that runs out of steps may have up to 50 meV left. The size correction (after Kumagai and Oba) uses a static permittivity of over 200.", "Only the nearest neighbours are listed, so longer bonds may be left out.", "The remaining notes are on the crystal's structure and ground state.", "The ground state's two gaps alone don't show whether spin–orbit coupling has inverted the bands.", "Without spin–orbit coupling, the gap in r²SCAN+rVV10 of a compound of Pb, Bi or Po can be far wider than the real one, as it is in PbTe and Bi₂Te₃.", "With spin–orbit coupling a gap in r²SCAN+rVV10 is usually too narrow, unless the bands are inverted, so it needn't be nearer the real one than the gap without."], "caution": "The crystal's structure or ground state is in some doubt; see the notes after the results.", "structure": {"cell": {"a": 6.491}, "sites": [["Pb", "4a", 0, 0, 0], ["Te", "4b", 0.5, 0.5, 0.5]], "relaxed_in": "r²SCAN+rVV10", "starting_structure": "a calculated one from the Materials Project"}, "values": {"host_band_gap_eV": 1.15, "stable_charges": [1, -1], "transition_levels": [{"charges": "+1/-1", "above_valence_band_eV": 0.99, "below_conduction_band_eV": 0.16}]}, "ground_state": {"method": "r²SCAN+rVV10", "program": "our DFT code", "energy_above_hull_meV_per_atom": 0, "magnetic_order": "none"}, "notes_on_the_results": {"notes": ["VASP then ran HSE06 on two of the defect's structures and on the perfect cell, with the atoms held. Those are the states that were stable in r²SCAN or might become so, and the hybrid hasn't tested any other charge. The valence-band top is the perfect cell's highest level, moved by HSE06's own step from its k-point to the true top, and the gap of 1.1 eV is HSE06's by our DFT code. These values leave out spin–orbit coupling, which narrows the ground state's gap by 0.93 eV. The step from the perfect cell's highest filled level to the valence-band top is 0.33 eV, by two HSE06 runs in our DFT code on r²SCAN+rVV10's structures: the perfect supercell at its one k-point, and the crystal's own cell on a k-mesh. Having only one k-point shifts that level, usually downwards through the exact exchange, and counting the step from it cancels that error.", "As the Fermi level rises through the gap, the defect's charge goes from +1 to −1. (+1/−1) lies 0.99 eV above the valence-band top and 0.16 eV below the conduction-band bottom. It takes more than one electron at once (negative U), and there the charge 0 lies 0.16 eV higher by a hydrogen-like estimate.", "Counting from the valence-band top, the study from r²SCAN+rVV10's energies, in the same gap, has (+1/−1) at 0.91 eV.", "At a charge of +1, it has 3 Pb at 2.42 to 2.85 Å, where Te had 6 Pb at 3.25 Å (of which 3 Pb are now 4.19 to 4.26 Å away), and lies 1.1 Å off the site. At a charge of −1, it has 3 Pb at 2.45 to 2.57 Å, where Te had 6 Pb at 3.25 Å (of which 3 Pb are now 3.82 to 4.05 Å away), and lies 1.3 Å off the site, and one Pb atom has moved 0.9 Å towards the defect's site.", "The remaining notes are on the crystal's structure and ground state.", "The crystal's relaxation moved far from the starting structure.", "The crystal's relaxation began in space group Pnma with 8 atoms in the primitive cell, and ended within 0.03 Å of the higher symmetry of space group Fm-3m."]}, "run_times": {"this_property": ["Our DFT code, r²SCAN single point, 2 runs (2 atoms): 3 s (8×8×8 k-mesh) and 6 s (5×5×5 k-mesh) on 4 vCPUs (Intel Xeon).", "Our DFT code, r²SCAN single point with band energies, 3 runs (2 atoms): from 3 s (5×5×5 k-mesh, bands at 47 k-points) to 6 s (5×5×5 k-mesh, bands at 13 k-points) on 4 vCPUs, summing to 13 s.", "Our DFT code, HSE06 single point with band energies (2 atoms, 6×6×6 k-mesh, bands at 1 k-point): 8 s on 16 vCPUs (AMD EPYC).", "Our DFT code, r²SCAN DFPT Γ-point phonons, permittivity and Born charges with their ground state (2 atoms, 7×7×7 k-mesh, 11×11×11 k-mesh for the density and further k-points of its own for the field's response): 46 s on 4 vCPUs (AMD EPYC).", "Our DFT code, r²SCAN DFPT Γ-point phonons with their ground state (2 atoms, 11×11×11 k-mesh): 12 s on 4 vCPUs (AMD EPYC).", "pydefect, finite-size charge corrections, 11 runs: 2 to 3 s each on 4 vCPUs (AMD EPYC), summing to 28 s.", "Our DFT code, HSE06 single point of the perfect supercell for the step to the valence-band top (54 atoms, 1 k-point): 17 s on 16 vCPUs (Intel Xeon).", "Our DFT code, HSE06 single point with band edges for the step to the valence-band top (2 atoms, 392 k-points): 5 s on 16 vCPUs (Intel Xeon).", "Its runs, timed or not, include those on the perfect crystal, and the semilocal search for the defect's structures."]}}